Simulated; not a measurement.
{"series": "C2H2* → CHC* + H* on δ-Ni₂Si(100)", "what_changes": "the layer that covers the face", "about": "These values are gathered from the members' own records, and the series may have further members that aren't given here. A pair of members is compared in the methods that have both. The methods disagree on it if two put it in opposite orders, each by more than any stated margin, and it's otherwise too close to tell if one is within that margin. Signs are counted likewise. A percentage is null where the mean size is within the margin. Agreement between methods doesn't show that they're right.", "quantities": [{"quantity": "the top above the free molecule, in eV", "methods_and_checks": ["Plane-wave PAW DFT. rev-vdW-DF2 made the structures and vibrations, from starts that learned potentials proposed, and r²SCAN+rVV10, optB88-vdW and RPBE are single points on those structures. optB88-vdW is close kin to rev-vdW-DF2, so their agreement shows little. RPBE has no dispersion, so it binds large fragments too weakly, to the slab and to each other. A star marks what is adsorbed. Energies are electronic, with no zero-point energy unless they say so. PET-MAD ran with D3 dispersion. A covered cell keeps its whole layer, and no barrier to getting through that is counted. Against 15 barriers of small molecules on Ru, Rh, Ir and NiAl, derived from measurements (three are those of functionals that match molecular beams, one of them RPBE), the mean absolute error was 0.41 eV (46% of the mean size) in rev-vdW-DF2, 0.50 (55%) in r²SCAN+rVV10, 0.35 (39%) in optB88-vdW and 0.16 (18%) in RPBE. On average rev-vdW-DF2 put the 7 from the gas 0.56 eV (77%) too low, the 5 splittings on the surface 0.29 eV (31%) too low and the 3 recombinations 0.28 eV (22%) too high. In rev-vdW-DF2, 29 differences between them of over 0.2 eV (0.87 on average) were 58% off, and 86% had the right sign. So rev-vdW-DF2 missed our pass mark (0.2 eV and 25%, with differences under 50% off and 85% right in sign). RPBE met it. Trends between faces are barely tested. No measured case had a halogen, a precursor or a large ligand, or was on Mo or a silicide. That check is of clean faces. Among spectators only two values were checked, water's binding among O on Ru and CO's barrier to burning among O on Rh (with 0.44 of a layer, against the measured 0.5), and the mean absolute error was 0.18 eV (20% of the mean size) in rev-vdW-DF2, 0.33 (37%) in r²SCAN+rVV10, 0.18 (21%) in optB88-vdW and 0.27 (30%) in RPBE. These are too few for a pass."], "members": [{"member": "none", "rev-vdW-DF2": -1.04, "r²SCAN+rVV10": -1.27, "optB88-vdW": -0.82, "RPBE": -0.28}, {"member": "Si*, 20 in the cell, or 19.1 a nm²", "note": "On the lowest proposed path DFT couldn't converge this step's saddle, so the barrier is only an estimate, which may be too high or too low. Its own record lists doubts.", "rev-vdW-DF2": -1.17, "r²SCAN+rVV10": -1.16, "optB88-vdW": -1.1, "RPBE": -0.4}], "agreement": {"margin": 0.05, "all methods but RPBE": {"on_each_member's_sign": {"agree": 2, "disagree": 0}, "on_each_pair's_order": {"agree": 0, "disagree": 1}}, "all methods": {"on_each_member's_sign": {"agree": 2, "disagree": 0}, "on_each_pair's_order": {"agree": 0, "disagree": 1}}, "r²SCAN+rVV10 against rev-vdW-DF2": {"on_each_member's_sign": {"agree": 2, "disagree": 0}, "on_each_pair's_order": {"agree": 0, "disagree": 1}, "mean_difference": -0.11, "mean_absolute_difference_as_percent_of_the_mean_size": 10.9, "mean_absolute_difference_in_changes_between_members_as_percent_of_their_mean_size": 184.6}, "optB88-vdW against rev-vdW-DF2": {"on_each_member's_sign": {"agree": 2, "disagree": 0}, "on_each_pair's_order": {"agree": 1, "disagree": 0}, "mean_difference": 0.145, "mean_absolute_difference_as_percent_of_the_mean_size": 13.1, "mean_absolute_difference_in_changes_between_members_as_percent_of_their_mean_size": 115.4}, "RPBE against rev-vdW-DF2": {"on_each_member's_sign": {"agree": 2, "disagree": 0}, "on_each_pair's_order": {"agree": 1, "disagree": 0}, "mean_difference": 0.765, "mean_absolute_difference_as_percent_of_the_mean_size": 69.2, "mean_absolute_difference_in_changes_between_members_as_percent_of_their_mean_size": 7.7}}}]}